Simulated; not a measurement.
{"formula": "La2Ni4In5", "space_group": "Fmmm", "property": "relaxed structure and formation energy", "method": {"name": "r²SCAN", "program": "dft", "known_error": "On alloys and other crystals with few anions or none in our tests, it missed measured formation enthalpies by 0.05 eV per atom and volumes by 1.5% on average. Its competing phases and elements may have used any of our builds. Put on one zero, their energies agreed within 0.13 meV per atom in nine of ten, but about one magnetic run in fifty ended in another state."}, "notes": ["The hull is built from a list of measured and predicted phases of these elements, in the same method. Most of those were relaxed by a learned potential and then loosely by DFT, which in a few left the potential's cell as it was.", "In our tests the cohesive energies of 22 transition metals missed by 0.4 eV per atom on average, and a compound carries its elements' errors in proportion.", "The states at the Fermi level are averaged over about 0.1 eV.", "A label such as In1 counts that element's sites, in the structure's order.", "The formation energy is relative to double hcp La, ferromagnetic fcc Ni and tetragonal In.", "Our list of phases has no other structure of this formula, so none was compared."], "caution": "Some of these results are doubtful; see the notes after them.", "values": {"formation_energy_eV_per_atom": -0.313, "energy_above_hull_meV_per_atom": 131, "cohesive_energy_eV_per_atom": 3.81, "band_gap_eV": 0.0, "states_at_fermi_level_per_eV_per_atom": 0.66, "unenhanced_sommerfeld_coefficient_mJ_per_K2_per_mol_of_atoms": 1.55, "density_g_per_cm3": 7.74, "volume_Å3_per_atom": 21.21, "magnetic_order": "none", "dimensions_of_bonding": 3, "is_polar": false, "nearest_neighbours_Å": {"Ni–In": 2.45, "La–Ni": 3.1}, "neighbours": {"La": "6 Ni (2 at 3.10 and 4 at 3.26 Å) and 10 In (4 at 3.41, 2 at 3.71 and 4 at 3.81 Å)", "Ni": "5 In (1 at 2.45, 2 at 2.55 and 2 at 2.96 Å), 1 Ni at 2.56 Å and 3 La (1 at 3.10 and 2 at 3.26 Å)", "In1": "4 Ni at 2.45 Å, 4 In at 3.13 Å and 4 La at 3.71 Å [icosahedron]", "In2": "4 Ni at 2.96 Å, 4 In (2 at 3.00 and 2 at 3.13 Å) and 4 La at 3.81 Å [2 more In at 3.54 Å]", "In3": "4 Ni at 2.55 Å, 2 In at 3.00 Å and 4 La at 3.41 Å"}, "lowest_mixture_of_other_formulas": [{"formula": "LaNi2In2", "space_group": "C2/m", "share_of_atoms": 0.758, "formation_energy_eV_per_atom": -0.449, "structure_is_from": "Alexandria"}, {"formula": "LaNiIn4", "space_group": "Cmcm", "share_of_atoms": 0.182, "formation_energy_eV_per_atom": -0.494, "structure_is_from": "the Materials Project"}, {"formula": "NiIn", "space_group": "P6/mmm", "share_of_atoms": 0.061, "formation_energy_eV_per_atom": -0.222, "structure_is_from": "the Materials Project"}], "energy_above_that_mixture_meV_per_atom": 131}, "structure": {"cell": {"a": 6.002, "b": 10.974, "c": 14.168}, "sites": [["La", "8i", 0, 0, 0.3462], ["Ni", "16m", 0, 0.1166, 0.1472], ["In", "4a", 0, 0, 0], ["In", "8e", 0.25, 0.25, 0], ["In", "8f", 0.25, 0.25, 0.25]], "relaxed_in": "r²SCAN", "before_relaxation": {"source": "a guess, made by putting other elements into a known structure and scaling its cell", "space_group": "Fmmm", "cell": {"a": 5.691, "b": 9.889, "c": 16.147}, "sites": [["La", "8i", 0, 0, 0.3647], ["Ni", "16m", 0, 0.1531, 0.1311], ["In", "4a", 0, 0, 0], ["In", "8e", 0.25, 0.25, 0], ["In", "8f", 0.25, 0.25, 0.25]]}}, "notes_on_the_results": {"notes": ["DFT reaches this structure both by itself and after a learned potential has taken the relaxation's first steps. No distortion of lower symmetry was looked for, except any that an order of spins or orbitals brings, so the crystal may be unstable against one.", "The crystal's relaxation moved far from the starting structure.", "No lower state came from starting with parallel or opposed spins."]}, "run_times": {"relaxation_and_ground_state": ["The learned potential PET-OMat, first guess at the structure, which DFT may not use (11 atoms): 13 s on 4 vCPUs (AMD EPYC).", "r²SCAN single point, 8 runs (11 atoms): from 14 s (45 k-points, spin-polarised) to 31 s (160 k-points, spin-polarised, light settings) on 4 vCPUs (AMD EPYC), summing to 3.0 min.", "r²SCAN single point, 4 runs: from 9 s (11 atoms, 160 k-points, spin-polarised, light settings) to 16 s (22 atoms, 80 k-points, spin-polarised, light settings) on 16 vCPUs (AMD EPYC), summing to 52 s.", "r²SCAN relaxation, 2 runs (11 atoms): 20 s (240 k-points, 8 steps) and 22 s (8×8×8 k-mesh, 5 steps) on 16 vCPUs (AMD EPYC).", "r²SCAN relaxation, 2 runs (11 atoms): 16 s (60 k-points, 3 steps) and 38 s (75 k-points, 10 steps) on 4 vCPUs (AMD EPYC).", "r²SCAN single point with band energies (11 atoms, 240 k-points, bands at 160 k-points): 16 s on 16 vCPUs (AMD EPYC).", "Together these used 46 vCPU-minutes."]}}